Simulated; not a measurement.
{"formula": "Ba2La(CO3)3F", "space_group": "P2_1/m", "property": "surface energy and band edges", "of": {"face": "(0 1 3)", "termination": "F, with 4 O at 0.61 Å beneath it as cut"}, "method": {"name": "r²SCAN on a slab, with HSE06 for the band edges that are marked so", "program": "dft", "known_error": "In our tests on ten faces, ionisation energies were on average 0.4 eV off in HSE06 and 0.8 in r²SCAN, and up to 1.1 and 1.7 too low (MgO), and seven faces' affinities 0.3 and 0.4 eV off on average, and up to 0.9 and 1.2; the surface energy is untested."}, "notes": ["The band edges are the crystal's own, and leave out the face's states in the gap.", "The cut breaks 9.0 Ba–O (2.80 to 3.00 Å), 4.5 La–O (2.52 to 2.73 Å), 1.5 Ba–F (2.88 Å) and 1.5 La–F (2.43 Å) bonds per nm², for the two new faces together.", "The slab is bare and stoichiometric. A learned potential (PET-OMat) chose its cut and starting positions, from which r²SCAN relaxed it, with its middle held. A reconstruction may have been missed.", "The remaining notes are on the crystal's structure and ground state.", "The gap in r²SCAN is typically 20 to 30% too narrow, by our tests."], "values": {"surface_energy_J_per_m2": 0.53, "ionisation_energy_eV": 6.29, "electron_affinity_eV": 1.48, "ionisation_energy_hse06_eV": 7.17, "electron_affinity_hse06_eV": 0.57, "gap_at_face_eV": 3.94, "filled_surface_states_above_valence_top_eV": 0.22, "empty_surface_states_below_conduction_bottom_eV": 0.64, "tensile_surface_stress_averaged_over_directions_N_per_m": 0.7, "outer_atoms_move_out_from_slab_middle_A": {"F": -0.44}}, "structure": {"cell": {"a": 6.656, "b": 5.118, "c": 13.144, "beta": 102.64}, "sites": [["Ba", "2e", 0.2152, 0.25, 0.4251], ["Ba", "2e", 0.2742, 0.25, 0.0835], ["La", "2e", 0.2262, 0.25, 0.7384], ["C", "2e", 0.6681, 0.25, 0.372], ["C", "2e", 0.7459, 0.25, 0.0718], ["C", "2e", 0.7856, 0.25, 0.7734], ["O", "2e", 0.611, 0.25, 0.799], ["O", "2e", 0.8083, 0.25, 0.3171], ["O", "2e", 0.8664, 0.25, 0.0086], ["O", "4f", 0.1221, 0.5338, 0.2375], ["O", "4f", 0.3215, 0.5322, 0.8989], ["O", "4f", 0.4016, 0.5309, 0.6039], ["F", "2e", 0.9814, 0.25, 0.5711]], "relaxed_in": "r²SCAN", "starting_structure": "a calculated one from the Materials Project", "slab": {"atoms": 192, "thickness_A": 19.7, "surface_cell": {"a": 6.66, "b": 20.21, "gamma": 98.2}}}, "ground_state": {"method": "r²SCAN", "program": "dft", "energy_above_hull_meV_per_atom": 0, "magnetic_order": "none"}, "notes_on_the_results": {"notes": ["Another cut of this face gives 0.44 J/m²."]}, "run_times": {"this_property": ["The learned potential PET-OMat, first guess at the structure, which DFT may not use (32 atoms): 10 s on 4 vCPUs (Intel Xeon).", "The learned potential PET-OMat, screening and relaxations of candidate slabs, 4 runs: from 2.0 min (at most 128 atoms, 1 face) to 18 min (at most 128 atoms, 13 faces) on 16 vCPUs, summing to 35 min.", "r²SCAN relaxation in a fixed cell, 10 runs (cell with vacuum): from 13 s (32 atoms, 12 k-points, 5 steps) to 3.1 min (192 atoms, 3 k-points, 6 steps) on 16 vCPUs, summing to 12 min.", "r²SCAN single point, 11 runs (cell with vacuum): from 24 s (64 atoms, 16 k-points) to 2.1 min (192 atoms, 4 k-points) on 16 vCPUs, summing to 9.6 min.", "r²SCAN single point, 7 runs: from 14 s (32 atoms, 32 k-points) to 59 s (32 atoms, 16 k-points, cell with vacuum) on 4 vCPUs (Intel Xeon), summing to 3.7 min.", "r²SCAN single point with band energies, 5 runs (cell with vacuum): from 55 s (64 atoms, 16 k-points, bands at 22 k-points) to 4.0 min (192 atoms, 4 k-points, bands at 11 k-points) on 16 vCPUs (Intel Xeon), summing to 11 min.", "r²SCAN single point with band energies, 2 runs (32 atoms, bands at 1 k-point): 19 s (12 k-points) and 22 s (18 k-points) on 4 vCPUs (Intel Xeon).", "HSE06 single point with band energies (32 atoms, 12 k-points, bands at 3 k-points): 25 s on 16 vCPUs (AMD EPYC).", "HSE06 single point, 5 runs (cell with vacuum): from 29 s (32 atoms, 6 k-points) to 2.6 min (128 atoms, 2 k-points) on 16 vCPUs (Intel Xeon), summing to 7.2 min.", "Together these used 21 vCPU-hours.", "These runs were for 5 cuts of its faces together."]}}